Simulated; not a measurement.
{"formula": "GaSe2", "space_group": "P-1", "property": "phonon spectrum", "method": {"name": "harmonic phonons by finite displacements in r²SCAN+rVV10", "program": "The DFT code for the forces and phonopy 4.13 for the interpolation, with our own scripts for the force constants and sums", "known_error": "In our tests of r²SCAN on insulators without moments, the highest optical frequency at Γ, without any longitudinal shift, was typically 1.3% from the measured one (91 crystals) and the entropy at 298 K 1.2% (62), with nine in ten within about 6 and 4%, but one soft polar mode was 30% too low."}, "notes": ["The force constants are from frozen waves at 8 distinct wavevectors, on a superlattice that is at least 7 Å across.", "The LO–TO splitting is from Born charges and ε∞ found by perturbation theory with r²SCAN.", "The sums over the modes are given whether or not the crystal survives to each temperature, and leave out anharmonicity and thermal expansion.", "An instability between the calculated wavevectors could be missed, as could a weak one to a uniform strain.", "The Debye temperature is that of a Debye spectrum with the same mean frequency, and can lie far from the usual one, which rests on the sound waves.", "The dispersion's lines are in the reciprocal axes of the conventional cell, and run from Γ up to the wave that doubles the primitive cell. A point with * is interpolated, which is least sure for the lowest branches, and can make a real mode imaginary. At ζ = 0 the longitudinal modes have their shift for that direction. On a superlattice under 10 Å across, a low mode with * can be off by half or more, as one was in our test of HfVGe. Here the interpolation may well make the lowest modes too soft.", "Wavevectors q are in the reciprocal axes of the conventional cell."], "caution": "Some of these results are doubtful; see the notes after them.", "values": {"has_imaginary_modes": false, "highest_frequency_cm-1": 321, "optical_frequencies_at_gamma_cm-1": [41, 63, 85, 87, 93, 136, 164, 181, 187, 196, 200, 246, 261, 282, 314], "frequencies_at_zone_boundary_cm-1": {"q = (0, 1/2, 0)": [21, 34, 37, 50, 57, 75, 83, 91, 137, 167, 179, 190, 192, 200, 252, 263, 286, 321], "q = (0, 0, 1/2)": [26, 32, 35, 43, 73, 78, 88, 96, 113, 179, 181, 187, 193, 199, 256, 261, 305, 311], "q = (0, 1/2, 1/2)": [28, 32, 36, 49, 74, 79, 85, 92, 115, 177, 180, 190, 193, 196, 251, 263, 307, 307], "q = (1/2, 1/2, 0)": [51, 62, 67, 80, 90, 93, 101, 120, 127, 170, 179, 193, 204, 232, 238, 260, 284, 295], "q = (1/2, 0, 1/2)": [58, 63, 67, 75, 85, 101, 105, 121, 135, 171, 173, 194, 200, 230, 244, 259, 282, 298], "q = (1/2, 1/2, 1/2)": [60, 66, 66, 72, 88, 96, 96, 124, 131, 171, 172, 195, 204, 229, 235, 261, 284, 296], "q = (1/2, 0, 0)": [61, 67, 68, 80, 87, 93, 99, 123, 130, 171, 180, 192, 200, 235, 238, 261, 285, 298]}, "dispersion_cm-1": {"(ζ, 0, 0)": {"ζ = 0": [0, 0, 0, 44, 63, 85, 87, 93, 136, 165, 181, 196, 200, 226, 251, 261, 283, 314], "ζ = 1/8*": [5, 22, 35, 54, 65, 84, 89, 105, 133, 165, 180, 196, 200, 229, 249, 261, 282, 312], "ζ = 1/4*": [26, 43, 56, 61, 82, 88, 93, 124, 128, 164, 177, 194, 200, 234, 245, 261, 282, 307], "ζ = 3/8*": [50, 58, 66, 73, 86, 92, 102, 122, 132, 169, 177, 192, 200, 235, 240, 261, 283, 301], "ζ = 1/2": [61, 67, 68, 80, 87, 93, 99, 123, 130, 171, 180, 192, 200, 235, 238, 261, 285, 298]}, "(0, ζ, 0)": {"ζ = 0": [0, 0, 0, 41, 63, 85, 87, 93, 136, 164, 181, 187, 196, 200, 252, 261, 286, 314], "ζ = 1/8*": [8, 14, 17, 40, 63, 84, 85, 93, 136, 165, 181, 188, 196, 200, 252, 261, 286, 315], "ζ = 1/4*": [15, 26, 32, 39, 61, 80, 84, 93, 137, 166, 180, 188, 195, 200, 252, 262, 286, 318], "ζ = 3/8*": [20, 33, 35, 46, 58, 77, 83, 91, 137, 167, 180, 189, 193, 200, 252, 263, 286, 320], "ζ = 1/2": [21, 34, 37, 50, 57, 75, 83, 91, 137, 167, 179, 190, 192, 200, 252, 263, 286, 321]}, "(0, 0, ζ)": {"ζ = 0": [0, 0, 0, 41, 63, 85, 87, 93, 136, 169, 181, 187, 196, 200, 255, 261, 302, 314], "ζ = 1/8*": [8, 10, 23, 40, 61, 83, 89, 94, 133, 170, 181, 187, 196, 199, 255, 261, 302, 314], "ζ = 1/4*": [15, 20, 38, 43, 57, 82, 89, 95, 125, 174, 181, 187, 195, 199, 255, 261, 303, 313], "ζ = 3/8*": [22, 29, 35, 48, 64, 81, 88, 96, 116, 177, 181, 187, 194, 199, 256, 261, 305, 312], "ζ = 1/2": [26, 32, 35, 43, 73, 78, 88, 96, 113, 179, 181, 187, 193, 199, 256, 261, 305, 311]}}, "density_of_states": {"bin_width_cm-1": 20, "percent_of_modes": [1, 5, 10, 9, 13, 5, 7, 0, 10, 10, 4, 4, 6, 5, 6, 4, 0]}, "mean_frequency_cm-1": 153, "mean_frequency_by_element_cm-1": {"Ga": 172, "Se": 144}, "debye_temperature_of_the_mean_frequency_K": 294, "widest_gap_cm-1": 23, "branch_groups": [{"branches": 9, "range_cm-1": [0, 139], "kinetic_energy_percent": {"Se": 71, "Ga": 29}}, {"branches": 7, "range_cm-1": [162, 263], "kinetic_energy_percent": {"Se": 69, "Ga": 31}}, {"branches": 2, "range_cm-1": [277, 321], "kinetic_energy_percent": {"Ga": 63, "Se": 37}}], "zero_point_energy_meV_per_atom": 28.5, "vibrational_free_energy_meV_per_atom": {"50 K": 27, "100 K": 22, "200 K": -2, "298 K": -36, "600 K": -185, "1000 K": -442}, "vibrational_entropy_J_per_K_mol_atoms": {"50 K": 6.4, "100 K": 15.4, "200 K": 29.1, "298 K": 38.2, "600 K": 55.1, "1000 K": 67.7}, "isochoric_heat_capacity_J_per_K_mol_atoms": {"50 K": 9.4, "100 K": 16.7, "200 K": 22.1, "298 K": 23.6, "600 K": 24.6, "1000 K": 24.8}, "isochoric_specific_heat_at_298_K_J_per_g_K": 0.31, "mean_on_site_force_constant_N_per_m": {"Ga": 155, "Se": 126}, "rms_displacement_along_one_axis_at_298_K_Å": null, "rms_displacement_along_one_axis_at_0_K_Å": null, "rms_displacement_by_axis_at_298_K_Å": null}, "structure": {"cell": {"a": 3.851, "b": 5.271, "c": 7.83, "alpha": 100.43, "beta": 96.9, "gamma": 96.34}, "sites": [["Ga", "2i", 0.2134, 0.5027, 0.3329], ["Se", "2i", 0.1622, 0.6969, 0.0879], ["Se", "2i", 0.3184, 0.779, 0.6308]], "relaxed_in": "r²SCAN+rVV10", "starting_structure": "a calculated one from the Alexandria database"}, "ground_state": {"method": "r²SCAN+rVV10", "program": "dft", "energy_above_hull_meV_per_atom": 89, "magnetic_order": "none"}, "notes_on_the_results": {"notes": ["No mode is imaginary at the wavevectors that were calculated. Between them the interpolation dips to 17i cm⁻¹ in a few modes, which is probably its own error. Calculated directly at q = (−1/6, 1/6, 1/6), where it gave 15i, the lowest mode is 21 cm⁻¹.", "The optical frequencies at Γ are without the shift of the longitudinal modes, which takes none above the highest.", "The zone's boundary is listed only where a wave doubles the cell. The softest mode there has 59% of its kinetic energy on Se and 41% on Ga.", "The displacements are unsettled and may be far off, and the sums at 50 to 200 K are less sure than the rest, since they rest on the longest waves, which the interpolation makes too soft.", "The remaining notes are on the crystal's structure and ground state.", "At its size, the gap in r²SCAN+rVV10 is typically 20 to 40% too narrow, by our tests, and can be under half the real one."]}, "run_times": {"this_property": ["r²SCAN+rVV10 single point, 92 runs: from 11 s (6 atoms, 384 k-points) to 2.0 min (36 atoms, 60 k-points) on 16 vCPUs, summing to 50 min.", "r²SCAN DFPT permittivity and Born charges with their ground state (6 atoms, 240 k-points, further k-points of its own for the field's response): 7.4 min on 4 vCPUs (Intel Xeon Platinum 8375C).", "phonopy, phonon spectrum and thermal properties from given force constants (6 atoms): 3 s on 4 vCPUs (AMD EPYC).", "phonopy, phonon density of states from given force constants (6 atoms): 2 s on 4 vCPUs (AMD EPYC).", "phonopy, phonon dispersion from given force constants (6 atoms): 2 s on 4 vCPUs (AMD EPYC).", "Together these used 14 vCPU-hours."]}}